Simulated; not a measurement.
{"formula": "C28H22Cl2CuN6O2S2", "space_group": "P-1", "property": "Bader charges", "method": {"name": "r²SCAN+rVV10, with Bader's analysis of the density", "program": "our DFT code", "known_error": "In our tests on over 100 crystals, our DFT code's and VASP's mean charges of an element differed by 0.01 e in the median, and by about 0.3 e at most, in perchlorates, where our DFT code's match a calculation with all the electrons."}, "notes": ["Sites are numbered by element in the order of the structure's list, and are given only where an element's atoms differ by 0.05 e or more.", "A Bader charge is not an oxidation state: in a salt it's usually smaller, and in an alloy it also counts how the atoms share the space.", "Our own script averages the atoms' charges, and gives any maximum of the density on a bond between two like atoms of a non-metal or metalloid to those atoms.", "The remaining notes are on the crystal's structure and ground state.", "r²SCAN binds monovalent Cu in halides too weakly against divalent Cu and the metal, by 0.3 to 0.5 eV for each Cu atom in our tests against measurement. So it makes the real CuCl, CuBr and CuI unstable, and halides with less Cu too stable.", "Without a U, the gap in r²SCAN+rVV10 of a compound with moments on an open d shell can be several times too narrow.", "r²SCAN+rVV10 can choose the wrong magnetic order, or give one to a crystal that really has none."], "caution": "The crystal's structure or ground state is in some doubt; see the notes after the results.", "values": {"mean_charges_e": {"Cu": 1.05, "C": 0.27, "O": -1.14, "N": -1.31, "H": 0.07, "S": 0.62, "Cl": -0.64}, "charges_of_unlike_sites_e": {"C1": 1.36, "C2": -0.05, "C3": 1.09, "C4": -0.01, "C5": -0.03, "C6": 1.0, "C7": -0.03, "C8": 0.03, "C9": -0.03, "C10": -0.03, "C11": 0.01, "C12": 0.43, "C13": -0.03, "C14": 0.02, "H1": 0.07, "H2": 0.08, "H3": 0.09, "H4": 0.08, "H5": 0.06, "H6": 0.03, "H7": 0.05, "H8": 0.04, "H9": 0.17, "H10": 0.05, "H11": 0.08}, "mean_basin_volumes_Å3": {"Cu": 12.9, "C": 9.7, "O": 16.1, "N": 12.8, "H": 6.4, "S": 20.5, "Cl": 33.3}}, "structure": {"cell": {"a": 8.006, "b": 8.361, "c": 10.792, "alpha": 77.99, "beta": 75.22, "gamma": 72.41}, "sites": [["Cu", "1a", 0, 0, 0], ["C", "2i", 0.006, 0.7211, 0.6986], ["C", "2i", 0.0621, 0.2607, 0.516], ["C", "2i", 0.0899, 0.7047, 0.8813], ["C", "2i", 0.0911, 0.1877, 0.4045], ["C", "2i", 0.1538, 0.1764, 0.6137], ["C", "2i", 0.2034, 0.6347, 0.0603], ["C", "2i", 0.2151, 0.0304, 0.3906], ["C", "2i", 0.2454, 0.651, 0.1743], ["C", "2i", 0.2756, 0.0193, 0.6], ["C", "2i", 0.3074, 0.9473, 0.4883], ["C", "2i", 0.3452, 0.5108, 0.2414], ["C", "2i", 0.3632, 0.344, 0.078], ["C", "2i", 0.3889, 0.5187, 0.3662], ["C", "2i", 0.4051, 0.3561, 0.1903], ["O", "2i", 0.0924, 0.5663, 0.6968], ["N", "2i", 0, 0.1963, 0.2054], ["N", "2i", 0.1055, 0.7578, 0.9849], ["N", "2i", 0.2625, 0.4824, 0.0159], ["H", "2i", 0.033, 0.6169, 0.4748], ["H", "2i", 0.1326, 0.2323, 0.7003], ["H", "2i", 0.1969, 0.7737, 0.2074], ["H", "2i", 0.2397, 0.978, 0.3018], ["H", "2i", 0.3457, 0.9563, 0.6775], ["H", "2i", 0.3384, 0.6463, 0.3919], ["H", "2i", 0.3291, 0.4337, 0.4445], ["H", "2i", 0.407, 0.8273, 0.4768], ["H", "2i", 0.4039, 0.228, 0.0355], ["H", "2i", 0.4664, 0.5226, 0.6398], ["H", "2i", 0.4848, 0.2438, 0.2391], ["S", "2i", 0.197, 0.4907, 0.8663], ["Cl", "2i", 0.2799, 0.0397, 0.9269]], "relaxed_in": "r²SCAN+rVV10", "starting_structure": "a measured one from the Crystallography Open Database"}, "ground_state": {"method": "r²SCAN+rVV10", "program": "our DFT code", "energy_above_hull_meV_per_atom": 239, "magnetic_order": "ferromagnetic", "kind_of_order_is_decided_in_this_method": false}, "notes_on_the_results": {"notes": ["The basins leave out 2% of the cell, where the density is under 0.001 electrons per bohr³.", "The remaining notes are on the crystal's structure and ground state.", "Its volume ends 6% smaller than in the measured structure from which it began. The calculation leaves out thermal and zero-point expansion.", "The magnetic order is undecided, since the lowest states are too close to rank with confidence. The spins lie 8.0 Å or more apart and hardly couple, so they would be paramagnetic at all but the lowest temperatures.", "The gap depends on the order: in r²SCAN+rVV10 and on the same k-points, another state, with opposed spins and no net moment, has a gap that is 0.07 eV wider."]}, "run_times": {"this_property": ["Our DFT code, r²SCAN+rVV10 single point with Bader charges (63 atoms, 80 k-points, spin-polarised): 2.3 min on 16 vCPUs (AMD EPYC)."]}}